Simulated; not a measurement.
{"formula": "SrY2GeN4", "space_group": "Cmcm", "property": "relaxed structure and formation energy", "method": {"name": "r²SCAN", "program": "dft", "known_error": "On compounds other than oxides and halides in our tests, it missed measured formation enthalpies by 0.06 eV per atom and volumes by 1.6% on average. Its competing phases and elements may have used any of our builds. Put on one zero, their energies agreed within 0.13 meV per atom in nine of ten, but about one magnetic run in fifty ended in another state."}, "notes": ["A learned potential took the relaxation's first steps, and DFT finished it. No distortion of lower symmetry was looked for, except any that an order of spins or orbitals brings, so the crystal may be unstable against one.", "The hull is built from a list of measured and predicted phases of these elements, in the same method. Most of those were relaxed by a learned potential and then loosely by DFT, which in a few left the potential's cell as it was.", "In our tests the cohesive energies of 22 transition metals missed by 0.4 eV per atom on average, and a compound carries its elements' errors in proportion.", "A label such as N1 counts that element's sites, in the structure's order.", "Our list of phases has no other structure of this formula, so none was compared.", "The gap in r²SCAN is typically 20 to 30% too narrow, by our tests."], "values": {"formation_energy_eV_per_atom": -1.279, "energy_above_hull_meV_per_atom": 68, "cohesive_energy_eV_per_atom": 5.41, "band_gap_eV": 1.45, "gap_is_direct": false, "least_direct_gap_eV": 1.49, "density_g_per_cm3": 5.51, "volume_Å3_per_atom": 14.85, "magnetic_order": "none", "dimensions_of_bonding": 3, "is_polar": false, "nearest_neighbours_Å": {"Ge–N": 1.82, "Y–N": 2.29, "Sr–N": 2.73}, "neighbours": {"Sr": "8 N (2 at 2.73, 4 at 2.85 and 2 at 3.15 Å)", "Y": "6 N at 2.29 to 2.54 Å, 2 Ge at 3.06 Å and 5 Y (1 at 3.23, 2 at 3.40 and 2 at 3.44 Å) [YN₆ octahedron, uneven bonds, angles 76 to 102°]", "Ge": "4 N (2 at 1.82 and 2 at 2.02 Å) and 4 Y at 3.06 Å", "N1": "4 Y at 2.34 Å and 2 Sr at 3.15 Å", "N2": "2 Ge at 2.02 Å (115° apart), 2 Y at 2.54 Å and 2 Sr at 2.73 Å", "N3": "1 Ge at 1.82 Å, 3 Y (1 at 2.29 and 2 at 2.49 Å) and 2 Sr at 2.85 Å"}, "shortest_distances_of_other_pairs_Å": {"Sr–Ge": 3.21, "Sr–Sr": 3.4, "Ge–Ge": 3.4, "Sr–Y": 3.83}, "lowest_mixture_of_other_formulas": [{"formula": "YN", "space_group": "Fm-3m", "share_of_atoms": 0.5, "formation_energy_eV_per_atom": -1.959, "structure_is_from": "the Materials Project"}, {"formula": "SrGeN2", "space_group": "C2/c", "share_of_atoms": 0.5, "formation_energy_eV_per_atom": -0.735, "structure_is_from": "Alexandria"}], "energy_above_that_mixture_meV_per_atom": 68}, "structure": {"cell": {"a": 3.396, "b": 11.894, "c": 11.767}, "sites": [["Sr", "4c", 0, 0.095, 0.25], ["Y", "8f", 0, 0.3698, 0.0391], ["Ge", "4c", 0, 0.8237, 0.25], ["N", "4a", 0, 0, 0], ["N", "4c", 0, 0.4149, 0.25], ["N", "8f", 0, 0.2606, 0.621]], "relaxed_in": "r²SCAN", "before_relaxation": {"source": "a calculated one from the Alexandria database", "space_group": "Cmcm", "cell": {"a": 3.424, "b": 11.976, "c": 11.848}, "sites": [["Sr", "4c", 0, 0.0945, 0.25], ["Y", "8f", 0, 0.3698, 0.0389], ["Ge", "4c", 0, 0.8236, 0.25], ["N", "4a", 0, 0, 0], ["N", "4c", 0, 0.4161, 0.25], ["N", "8f", 0, 0.2609, 0.6208]]}}, "notes_on_the_results": {"notes": ["Through its 8 N, Sr shares faces with 2 Sr, edges with 10 Y and 3 Ge, and corners with 2 Sr, 4 Y and 2 Ge. Through its 6 N, Y shares edges with 5 Sr, 5 Y and 2 Ge, and corners with 2 Sr, 3 Y (Y–N–Y 156 to 180°) and 1 Ge. Through its 4 N, Ge shares edges with 3 Sr and 4 Y, and corners with 2 Sr, 2 Y and 2 Ge (Ge–N–Ge 115°).", "The formation energy is relative to fcc Sr (ferromagnetic in r²SCAN, unlike the real metal; the moments lower that metal by about 8 meV per Sr atom), hcp Y (ferromagnetic in r²SCAN, unlike the real metal; the moments lower that metal by about 40 meV per Y atom), diamond Ge and N₂ molecules.", "No moments survive from a start with parallel spins.", "The band gap is indirect, from Γ to the zone-boundary point k = (0, 1, 0). The least direct gap lies at the zone-boundary point k = (0, 1, 0). Here k is in the reciprocal axes of the conventional cell."]}, "run_times": {"relaxation_and_ground_state": ["The learned potential PET-MAD, first guess at the structure, which DFT may not use (16 atoms): 14 s on 4 vCPUs (AMD EPYC).", "r²SCAN single point, 2 runs (16 atoms): 16 s (48 k-points, spin-polarised) and 19 s (192 k-points) on 4 vCPUs (AMD EPYC).", "r²SCAN relaxation (16 atoms, 48 k-points, 5 steps): 18 s on 4 vCPUs (AMD EPYC).", "r²SCAN single point with band energies (16 atoms, 48 k-points, bands at 70 k-points): 11 s on 16 vCPUs (AMD EPYC).", "r²SCAN single point with band energies (16 atoms, 48 k-points, bands at 15 k-points): 15 s on 4 vCPUs (AMD EPYC).", "Together these used 8.4 vCPU-minutes."]}}